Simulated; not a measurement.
{"formula": "Cs3NiF7", "space_group": "P4/mbm", "property": "refractive index and optical absorption", "method": {"name": "r²SCAN+U by independent particles, moved to HSE06's gap, without excitons, local fields, phonons or spin–orbit coupling", "program": "dft"}, "notes": ["The onsets share the error of HSE06's gap. In our tests on eight compounds of Cr, Fe, Co or Ni without moments, HSE06's gap was always wider than the measured one, by 0.5 to 2.3 eV, about as much as it lay above plain r²SCAN's.", "The remaining notes are on the crystal's structure and ground state.", "In a compound of low-spin Fe, Co or Ni without moments, the gap in r²SCAN+U can be too wide as well as too narrow."], "caution": "Some of these results are doubtful; see the notes after them.", "structure": {"cell": {"a": 8.281, "c": 6.197}, "sites": [["Cs", "2a", 0, 0, 0], ["Cs", "4h", 0.1915, 0.6915, 0.5], ["Ni", "2d", 0, 0.5, 0], ["F", "2b", 0, 0, 0.5], ["F", "4g", 0.1519, 0.6519, 0], ["F", "8k", 0.3927, 0.8927, 0.2039]], "relaxed_in": "r²SCAN+U (U = 2.4 eV on Ni)", "starting_structure": "a measured one from the Crystallography Open Database"}, "values": {"refractive_index_at_long_wavelengths": 1.63, "electronic_permittivity": 2.64, "refractive_index_at_589_nm": 1.66, "birefringence_at_long_wavelengths": 0.003, "birefringence_at_589_nm": 0.004, "abbe_number": 25, "onset_of_direct_absorption_at_1_per_μm_eV": 4.56, "onset_above_band_gap_eV": 1.79, "onset_of_direct_absorption_at_10_per_μm_eV": 4.7, "direct_absorption_at_589_nm_per_μm": 0, "efficiency_of_an_ideal_solar_cell_0.5_μm_thick_by_direct_absorption_percent": 1.4}, "ground_state": {"method": "r²SCAN+U", "program": "dft", "energy_above_hull_meV_per_atom": 0, "magnetic_order": "none"}, "notes_on_the_results": {"notes": ["The shift to HSE06's gap, of 1.48 eV, is probably set by d or f levels. It would then be false for the other transitions, and this spectrum far from the real one.", "Every transition is moved up by 1.48 eV, which makes the least direct gap 2.78 eV, as in HSE06. That is also its band gap, to within 0.02 eV.", "The transition across r²SCAN+U's least direct gap, at Z, is forbidden or nearly so: its Kane energy 2|p|²/m is under 0.01 eV. The first transition at that point whose mean Kane energy is 1 eV or more lies 2.24 eV higher.", "Direct absorption that is under 1 per μm, but can still matter in a thick piece, begins at the least direct gap of 2.78 eV.", "The polarisations' onsets lie close together: their spread, from where one reaches 1 per μm to where all do, is 0.01 eV.", "Up to 10 eV, the mean ε₂, smoothed by 0.1 eV, has peaks of 4.1 at 5.1 eV and 7.6 at 6.8 eV.", "Sunlight (AM1.5G) offers 3.4 mA/cm² above the band gap of 2.77 eV, of which a film 500 nm thick on a mirror, with no reflection at its front, absorbs 0.6. With only the radiative loss of a perfect absorber with that gap, a film's efficiency would be 1.4%. That is as uncertain as the absorption near the edge.", "The shift exceeds the gap that it corrects, so the strength of the absorption near the edge is uncertain.", "If this gap lies between the filled and the empty d levels of Ni, HSE06 may overstate it, since in pyrite it sets such levels over 1 eV farther apart than GW does (Zhang and Jiang, 2021, Front. Chem. 9, 747972). The onsets would then be too high, and the index too low."], "on_the_method": {"known_error": "In our test on pyrite, in which so large a shift was set by d levels, this method put the edge of absorption over 1 eV too high."}}, "run_times": {"this_property": ["HSE06 single point with band energies (22 atoms, 54 k-points, bands at 4 k-points): 40 s on 16 vCPUs (AMD EPYC).", "r²SCAN+U single point with independent-particle optics (22 atoms, 96 k-points, 48-point k-mesh for the optics, 187 bands, k·p interpolation between the k-points): 67 s on 4 vCPUs (AMD EPYC).", "r²SCAN+U single point with independent-particle optics (22 atoms, 96 k-points, 1 k-point for the optics, 41 empty bands): 35 s on 4 vCPUs (AMD EPYC).", "Together these used 17 vCPU-minutes."]}}